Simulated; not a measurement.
{"formula": "Sr4BiSbO", "space_group": "I4mm", "property": "dielectric response", "method": {"name": "r²SCAN perturbation theory for the field, and r²SCAN+rVV10 finite displacements for the vibrations, at 0 K", "program": "dft", "known_error": "In our tests against measurements, in r²SCAN, electronic permittivities of main-group and closed-shell compounds were typically 4% too high (65 crystals), and static ones under 20 were 4% off (85, mostly measured at room temperature)."}, "notes": ["In our tests on crystals that have gaps under 1.5 eV and no Pb or Bi, the electronic permittivity was up to 40% off.", "The indices and the reflectance, at normal incidence, hold well below the gap and above the vibrations, and the polarisability is by Clausius and Mossotti's relation. A single permittivity is a mean over directions, and the single index and the reflectance follow from the mean electronic permittivity. The principal indices are listed lowest first, and the birefringence is their spread.", "Tensors have x along a and y in the plane of a and b, and a Born tensor is that of the atom at its site's listed position, with a row for each direction of the field. An element's sites are numbered in the structure's order.", "The listed frequencies are harmonic, at Γ and transverse, with each degenerate set given once. Stability away from Γ wasn't calculated.", "The static permittivity is for a cell that keeps its shape, so it leaves out any part from a piezoelectric strain.", "The remaining notes are on the crystal's structure and ground state.", "Without spin–orbit coupling, the gap in r²SCAN+rVV10 of a compound of Pb, Bi or Po can be far wider than the real one, as it is in PbTe and Bi₂Te₃.", "With spin–orbit coupling a gap in r²SCAN+rVV10 is usually too narrow, so it needn't be nearer the real one than the gap without."], "caution": "Some of these results are doubtful; see the notes after them.", "values": {"static_permittivity": 17.6, "electronic_permittivity": 7.61, "ionic_permittivity": 10.0, "refractive_index": 2.76, "principal_refractive_indices": [2.696, 2.789, 2.789], "birefringence": 0.092, "reflectance_below_the_gap": 0.219, "electronic_polarisability_Å3_per_formula_unit": 35.5, "static_permittivity_tensor": [[17.5, 0, 0], [0, 17.5, 0], [0, 0, 17.8]], "electronic_permittivity_tensor": [[7.78, 0, 0], [0, 7.78, 0], [0, 0, 7.27]], "born_charges_e": [{"site": "Sr1", "mean": 2.4, "tensor": [[2.42, 0, 0], [0, 2.42, 0], [0, 0, 2.36]]}, {"site": "Sr2", "mean": 2.29, "tensor": [[2.42, 0, 0], [0, 2.42, 0], [0, 0, 2.04]]}, {"site": "Sr3", "mean": 2.28, "tensor": [[2.61, 0, 0], [0, 2.03, 0], [0, 0, 2.22]]}, {"site": "Bi", "mean": -2.95, "tensor": [[-3.03, 0, 0], [0, -3.03, 0], [0, 0, -2.77]]}, {"site": "Sb", "mean": -3.17, "tensor": [[-3.11, 0, 0], [0, -3.11, 0], [0, 0, -3.29]]}, {"site": "O", "mean": -3.15, "tensor": [[-3.34, 0, 0], [0, -3.34, 0], [0, 0, -2.77]]}], "infrared_active_frequencies_cm-1": [61, 82, 85, 96, 100, 102, 125, 136, 160, 243, 294], "permittivity_that_each_adds": [0.11, 1.6, 2.04, 1.18, 0.03, 1.52, 1.34, 0.03, 0.35, 0.52, 1.3], "other_optical_frequencies_cm-1": [95], "highest_polar_longitudinal_frequency_cm-1": 333}, "structure": {"cell": {"a": 4.967, "c": 17.503}, "sites": [["Sr", "2a", 0, 0, 0], ["Sr", "2a", 0, 0, 0.3391], ["Sr", "4b", 0, 0.5, 0.1612], ["Bi", "2a", 0, 0, 0.8021], ["Sb", "2a", 0, 0, 0.5263], ["O", "2a", 0, 0, 0.1493]], "relaxed_in": "r²SCAN+rVV10", "starting_structure": "a calculated one, made by putting other elements into a structure from the Materials Project or the Crystallography Open Database and relaxing it with the learned potential PET-OMat"}, "ground_state": {"method": "r²SCAN+rVV10", "program": "dft", "energy_above_hull_meV_per_atom": 0, "magnetic_order": "none"}, "notes_on_the_results": {"notes": ["The least direct gap is only 1.41 eV in r²SCAN+rVV10, whose gaps are usually too narrow, and spin–orbit coupling is left out, so the electronic permittivity and the figures that follow from it may be far off.", "Of the 10.0 that the ions add to the mean permittivity, 2.04 comes from the vibration at 85 cm⁻¹ (kinetic energy 87% Sr and 11% Bi), 1.60 from that at 82 cm⁻¹ (58% Sr and 26% Bi) and 1.52 from that at 102 cm⁻¹ (50% Sb and 49% Sr). The lowest vibration that adds 0.1 or more is at 61 cm⁻¹ (46% Bi, 29% Sr and 24% Sb), and adds 0.11. The polar vibrations' mean frequency, weighted by what each adds and taken over inverse squares, is 103 cm⁻¹.", "The lowest optical vibration's kinetic energy is 46% Bi, 29% Sr and 24% Sb, and the highest one's 93% O."]}, "run_times": {"this_property": ["r²SCAN+rVV10 finite-difference Γ-point phonons with their ground state (7 atoms, 100 k-points): 49 s on 16 vCPUs (AMD EPYC).", "r²SCAN DFPT permittivity and Born charges with their ground state (7 atoms, 100 k-points, 600-point k-mesh for the density and further k-points of its own for the field's response): 56 s on 16 vCPUs (AMD EPYC).", "Together these used 28 vCPU-minutes."]}}